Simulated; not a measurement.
{"formula": "CaHo2S4", "space_group": "Pnma", "property": "electric field gradients and quadrupole couplings", "method": {"name": "r²SCAN", "program": "our DFT code", "known_error": "In our tests on 74 crystals, 83 quadrupole couplings of various elements lay typically 10% from the measured ones, and within 25% four times in five, though small ones can be far off."}, "notes": ["The gradients are for atoms at rest. Vzz is the tensor's principal value of largest size. A coupling is the size of eQVzz/h, for the isotope's tabulated quadrupole moment Q (Stone, IAEA, INDC(NDS)-0833, 2021). A site's number counts its element's sites in the structure's order.", "Any hyperfine field from the 4f moments of Ho is left out.", "The remaining notes are on the crystal's structure and ground state.", "Ho is calculated as trivalent, with its 4f electrons held in the core, so their moment and levels are left out. Its PAW file is pslibrary's, regenerated with an added f projector that was set by agreement with VASP.", "The gap in r²SCAN is typically 20 to 30% too narrow, by our tests."], "caution": "Some of these results are doubtful; see the notes after them.", "values": {"sites": {"Ca": {"Vzz_1e21_V_per_m2": -0.72, "asymmetry": 0.81, "isotope": "43Ca", "quadrupole_coupling_size_MHz": 0.71, "highest_NQR_line_MHz": 0.142}, "Ho1": {"Vzz_1e21_V_per_m2": null}, "Ho2": {"Vzz_1e21_V_per_m2": null}, "S1": {"Vzz_1e21_V_per_m2": -1.22, "asymmetry": 0.54, "Vzz_axis": "towards a neighbouring Ca", "isotope": "33S", "quadrupole_coupling_size_MHz": 2.05, "highest_NQR_line_MHz": 1.07}, "S2": {"Vzz_1e21_V_per_m2": -1.77, "asymmetry": 0.05, "Vzz_axis": "towards a neighbouring Ho", "isotope": "33S", "quadrupole_coupling_size_MHz": 2.97, "highest_NQR_line_MHz": 1.48}, "S3": {"Vzz_1e21_V_per_m2": 1.02, "asymmetry": 0.73, "Vzz_axis": "along b", "isotope": "33S", "quadrupole_coupling_size_MHz": 1.72, "highest_NQR_line_MHz": 0.934}, "S4": {"Vzz_1e21_V_per_m2": -1.78, "asymmetry": 0.36, "Vzz_axis": "along b", "isotope": "33S", "quadrupole_coupling_size_MHz": 2.98, "highest_NQR_line_MHz": 1.52}}}, "structure": {"cell": {"a": 12.915, "b": 3.877, "c": 13.076}, "sites": [["Ca", "4c", 0.1306, 0.25, 0.0823], ["Ho", "4c", 0.3537, 0.25, 0.2972], ["Ho", "4c", 0.3925, 0.25, 0.9165], ["S", "4c", 0.0295, 0.25, 0.8821], ["S", "4c", 0.243, 0.25, 0.4741], ["S", "4c", 0.2823, 0.25, 0.7375], ["S", "4c", 0.4663, 0.25, 0.1174]], "relaxed_in": "r²SCAN", "starting_structure": "a calculated one from the Materials Project"}, "ground_state": {"method": "r²SCAN", "program": "our DFT code", "energy_above_hull_meV_per_atom": 0, "magnetic_order_without_4f_moments": "none"}, "notes_on_the_results": {"notes": ["In 10²¹ V/m², Vzz comes out as +3.18 (asymmetry 0.76) at Ho1 and +7.25 (asymmetry 0.21) at Ho2. That isn't given as a value, since the 4f electrons are frozen as a round shell, which leaves out their own gradient.", "By Löwdin's projections, S1's p orbital along the axis of Vzz holds 1.66 electrons, and the two across it 1.61 each on average; S2's p orbital along the axis of Vzz holds 1.63 electrons, and the two across it 1.61 each on average; S4's p orbital along the axis of Vzz holds 1.63 electrons, and the two across it 1.60 each on average. These counts move charge from anions to cations, so they compare only between sites with like neighbours, and to about 0.03 electron. In our tests an imbalance of under 0.2 electron followed the gradient poorly.", "Where the asymmetry is near 1, Vzz's sign and axis say little.", "The remaining notes are on the crystal's structure and ground state.", "Learned potentials relaxed some other structures of this formula and put them higher, and DFT didn't calculate them, so one may still be lower."]}, "run_times": {"this_property": ["Our DFT code, r²SCAN single point with electric field gradients (28 atoms, 56 k-points): 11 s on 16 vCPUs (AMD EPYC).", "Our DFT code, r²SCAN single point (28 atoms, 56 k-points): 21 s on 16 vCPUs (AMD EPYC).", "Together these used 8.5 vCPU-minutes."]}}